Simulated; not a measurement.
{"formula": "PrAuSn", "space_group": "P6_3/mmc", "property": "electron–phonon coupling and superconductivity", "method": {"name": "An attempt at harmonic phonons and their coupling to the electrons by linear response in r²SCAN, without spin–orbit coupling", "program": "our DFT code", "known_error": "In our tests, several metals that have been made had an imaginary phonon in PBEsol, and of the 48 that didn't, three had one in r²SCAN."}, "notes": ["The remaining notes are on the crystal's structure and ground state.", "A real form can lie above another if it is made at high pressure or temperature. DFT can also misrank two forms, as r²SCAN puts rutile above anatase, and hcp Co above bcc.", "Pr is calculated as trivalent, with its 4f electrons held in the core, so their moment and levels are left out. Its PAW file is pslibrary's, regenerated with an added f projector that was set by agreement with VASP.", "The ground state's values with spin–orbit coupling are our DFT code's without it, plus the changes that VASP finds in r²SCAN, since our DFT code can't add it with our PAW files that hold 4f electrons in the core."], "values": {"electron_phonon_coupling_lambda": null, "superconducting_temperature_without_4f_moments_K": null}, "structure": {"cell": {"a": 4.695, "c": 8.18}, "sites": [["Pr", "2a", 0, 0, 0], ["Au", "2c", "1/3", "2/3", 0.25], ["Sn", "2d", "1/3", "2/3", 0.75]], "relaxed_in": "r²SCAN", "starting_structure": "a calculated one from the Materials Project"}, "ground_state": {"method": "r²SCAN", "program": "our DFT code", "energy_above_hull_meV_per_atom": 53, "magnetic_order_without_4f_moments": "none"}, "notes_on_the_results": {"notes": ["No value is given. In r²SCAN it has an imaginary harmonic phonon, of 8.8i meV at Γ. The crystal may distort, or be held by its atoms' own motion, or the functional may be wrong. In that phonon, Sn has 66% of the atoms' mean square displacement and Au 33%. That displacement is 100% along c. Of the mean square motion between Sn and its nearest neighbours (Au), nearly all is across the bonds. Spin–orbit coupling is left out, which may matter with Au.", "The remaining notes are on the crystal's structure and ground state.", "The crystal lies 53 meV per atom above another structure of this formula, one built by analogy with a form of SmAuSn, in space group F-43m."]}, "run_times": {"this_property": ["Our DFT code, r²SCAN single point, 2 runs (6 atoms): 7 s (75 k-points) and 26 s (726 k-points) on 4 vCPUs (Intel Xeon).", "Our DFT code, r²SCAN relaxation (6 atoms, 320 k-points, 2 steps): 15 s on 4 vCPUs (Intel Xeon).", "Our DFT code, r²SCAN DFPT electron–phonon coupling with its ground state, Boltzmann resistivity and Eliashberg equations, stopped early after an imaginary phonon (6 atoms, 144 k-points, 18-point q-mesh): 5.3 min on 16 vCPUs (Intel Xeon).", "Together these used 88 vCPU-minutes."]}}